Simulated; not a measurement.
{"formula": "PbZrO3", "space_group": "Imma", "property": "dielectric response", "method": {"name": "r²SCAN perturbation theory, at 0 K", "program": "dft", "known_error": "In our tests of r²SCAN on salts of Pb or Bi, without spin–orbit coupling, no electronic permittivity under 10 was compared with a measurement."}, "notes": ["The indices and the reflectance, at normal incidence, hold well below the gap and above the vibrations, and the polarisability is by Clausius and Mossotti's relation. A single permittivity is a mean over directions, and the single index and the reflectance follow from the mean electronic permittivity. The principal indices are listed lowest first, and the birefringence is their spread.", "Tensors have x along a and y in the plane of a and b, and a Born tensor is that of the atom at its site's listed position, with a row for each direction of the field. An element's sites are numbered in the structure's order.", "The listed frequencies are harmonic, at Γ and transverse, with each degenerate set given once, and a negative one is imaginary. Stability away from Γ wasn't calculated.", "The remaining notes are on the crystal's structure and ground state.", "The gap in r²SCAN is typically 20 to 30% too narrow, by our tests.", "With spin–orbit coupling a gap in r²SCAN is usually too narrow, so it needn't be nearer the real one than the gap without."], "caution": "The crystal's structure or ground state is in some doubt; see the notes after the results.", "values": {"static_permittivity": null, "electronic_permittivity": 5.92, "ionic_permittivity": null, "refractive_index": 2.43, "principal_refractive_indices": [2.42, 2.439, 2.439], "birefringence": 0.019, "reflectance_below_the_gap": 0.174, "electronic_polarisability_Å3_per_formula_unit": 10.5, "static_permittivity_tensor": null, "electronic_permittivity_tensor": [[5.86, 0, 0], [0, 5.95, 0], [0, 0, 5.95]], "born_charges_e": [{"site": "Pb", "mean": 3.6, "tensor": [[3.7, 0, 0], [0, 3.25, 0], [0, 0, 3.84]]}, {"site": "Zr", "mean": 5.93, "tensor": [[5.64, 0, 0], [0, 6.3, 0.43], [0, 0.29, 5.86]]}, {"site": "O1", "mean": -3.18, "tensor": [[-2.18, 0, 0], [0, -4.65, 0], [0, 0, -2.71]]}, {"site": "O2", "mean": -3.17, "tensor": [[-3.58, 0, -0.88], [0, -2.45, 0], [-0.96, 0, -3.5]]}], "infrared_active_frequencies_cm-1": [-67, 51, 79, 171, 175, 179, 183, 275, 290, 301, 461, 467, 495], "permittivity_that_each_adds": null, "other_optical_frequencies_cm-1": [44, 66, 71, 102, 136, 226, 246, 277, 307, 315, 345, 532, 533, 776], "highest_polar_longitudinal_frequency_cm-1": 646}, "measured": ["Measured on PbZrO3 (Pbam): electronic permittivity 4.8.", "Measured on PbZrO3 (Pbam): refractive index 2.16 (at 589 nm, least principal value).", "Measured on PbZrO3 (Pbam): refractive index 2.18 (at 589 nm, middle principal value)."], "structure": {"cell": {"a": 5.857, "b": 8.196, "c": 5.897}, "sites": [["Pb", "4e", 0, 0.25, 0.481], ["Zr", "4a", 0, 0, 0], ["O", "4e", 0, 0.25, 0.9249], ["O", "8g", 0.25, 0.0455, 0.25]], "relaxed_in": "r²SCAN", "starting_structure": "a calculated one from the Open Quantum Materials Database"}, "ground_state": {"method": "r²SCAN", "program": "dft", "energy_above_hull_meV_per_atom": 47, "magnetic_order": "none"}, "notes_on_the_results": {"notes": ["The static permittivity is too unsure to count as a result. A vibration at Γ is imaginary, at 67i cm⁻¹, so in r²SCAN the crystal would distort, unless zero-point motion or heat holds it. The ions' response holds only at a minimum. Moving the atoms along the vibration at 67i cm⁻¹ would lower the space group to Ima2. From the electrons and the real vibrations alone, the static permittivity would be 27.9 along a, 96.2 along b and 222 along c, with a mean of 115.", "The lowest optical vibration's kinetic energy is 59% O and 31% Pb, and the highest one's 100% O.", "By site, the lowest vibration's kinetic energy is 31% Pb, 31% O1 and 29% O2.", "The structure's symmetry forbids piezoelectricity.", "The remaining notes are on the crystal's structure and ground state.", "Another structure of this formula, a measured one (COD 2003071) in space group Pbam, lies 13 meV per atom below the crystal."]}, "run_times": {"this_property": ["r²SCAN DFPT Γ-point phonons, permittivity and Born charges with their ground state (10 atoms, 5×5×5 k-mesh, further k-points of its own for the field's response): 30 s on 16 vCPUs (AMD EPYC)."]}}